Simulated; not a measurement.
{"formula": "Cs3KTl2Br6", "space_group": "C2/m", "property": "Bader charges", "method": {"name": "r²SCAN+rVV10, with Bader's analysis of the density", "program": "our DFT code", "known_error": "In our tests on over 100 crystals, our DFT code's and VASP's mean charges of an element differed by 0.01 e in the median, and by about 0.3 e at most, in perchlorates, where our DFT code's match a calculation with all the electrons."}, "notes": ["A Bader charge is not an oxidation state: in a salt it's usually smaller, and in an alloy it also counts how the atoms share the space.", "Our own script averages the atoms' charges, and gives any maximum of the density on a bond between two like atoms of a non-metal or metalloid to those atoms.", "The values leave out spin–orbit coupling.", "The remaining notes are on the crystal's structure and ground state.", "Without spin–orbit coupling, the gap in r²SCAN+rVV10 of a halide of Tl or Pb is typically about 10% too narrow.", "With spin–orbit coupling a gap in r²SCAN+rVV10 is usually too narrow, so it needn't be nearer the real one than the gap without."], "values": {"mean_charges_e": {"Cs": 0.83, "K": 0.85, "Tl": 0.67, "Br": -0.78}, "mean_basin_volumes_Å3": {"Cs": 40.1, "K": 22.6, "Tl": 34.3, "Br": 45.2}}, "structure": {"cell": {"a": 8.433, "b": 14.591, "c": 8.456, "beta": 109.38}, "sites": [["Cs", "2a", 0, 0, 0], ["Cs", "4g", 0, 0.3306, 0], ["K", "2d", 0, 0.5, 0.5], ["Tl", "4h", 0, 0.1658, 0.5], ["Br", "4i", 0.2463, 0, 0.7266], ["Br", "8j", 0.2388, 0.3352, 0.7229]], "relaxed_in": "r²SCAN+rVV10", "starting_structure": "a calculated one from the Alexandria database"}, "ground_state": {"method": "r²SCAN+rVV10", "program": "our DFT code", "energy_above_hull_meV_per_atom": 41, "magnetic_order": "none"}, "run_times": {"this_property": ["Our DFT code, r²SCAN+rVV10 single point with Bader charges (12 atoms, 84 k-points): 13 s on 16 vCPUs (Intel Xeon)."]}}